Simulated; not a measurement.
{"formula": "RbPbLaCl6", "space_group": "P-31c", "property": "effective masses", "method": {"name": "r²SCAN+rVV10 without spin–orbit coupling or phonons, as the bare bands' conductivity masses, averaged over each edge's carriers at 300 K", "program": "The DFT code and BoltzTraP2 26.3.1"}, "notes": ["A carrier's mass is the harmonic mean over directions.", "The distance to the next band is the least at one k-point, among the states within 0.1 eV of the edge.", "A density-of-states mass gives the effective density of states at 300 K, and can lie under the conductivity mass where a band isn't parabolic.", "Spin–orbit coupling on its heavy atoms can change the masses markedly.", "Values are capped at 50 mₑ. A heavier mass is only rough, and the interpolation's noise can make it far too light.", "The remaining notes are on the crystal's structure and ground state.", "Without spin–orbit coupling, the gap in r²SCAN+rVV10 of a halide of Tl or Pb is typically about 10% too narrow.", "With spin–orbit coupling a gap in r²SCAN+rVV10 is usually too narrow, so it needn't be nearer the real one than the gap without."], "caution": "Some of these results are doubtful; see the notes after them.", "values": {"electron_mass_mₑ": "over 50", "electron_masses_by_direction_mₑ": {"in the ab plane": "over 50", "along c": "over 50"}, "electron_density_of_states_mass_mₑ": 34, "effective_density_of_conduction_states_at_300_K_per_cm3": 5e+21, "conduction_bottom_at": "M", "distance_to_the_next_conduction_band_eV": 0.0, "hole_mass_mₑ": 19, "hole_masses_by_direction_mₑ": {"in the ab plane": 19, "along c": 20}, "hole_density_of_states_mass_mₑ": 19, "effective_density_of_valence_states_at_300_K_per_cm3": 2.2e+21, "valence_top_at": "M", "distance_to_the_next_valence_band_eV": 0.0}, "structure": {"cell": {"a": 7.501, "c": 13.012}, "sites": [["Rb", "2b", 0, 0, 0], ["Pb", "2c", "1/3", "2/3", 0.25], ["La", "2d", "2/3", "1/3", 0.25], ["Cl", "12i", 0.0092, 0.3741, 0.6303]], "relaxed_in": "r²SCAN+rVV10", "starting_structure": "a calculated one from the Alexandria database"}, "ground_state": {"method": "r²SCAN+rVV10", "program": "dft", "energy_above_hull_meV_per_atom": 94, "magnetic_order": "none"}, "notes_on_the_results": {"notes": ["Electrons, whose edge lies at M: 160 mₑ in the ab plane and 700 along c, with a harmonic mean of 220. Their density-of-states mass, with all bands and valleys, is 34.2 mₑ. At the edge's own wavevector, the next band lies 0.01 eV higher. Among the states within 0.1 eV of the edge, that vertical distance falls to zero.", "HSE06 puts the conduction bottom at Γ, so the electrons' masses may differ from these."], "on_the_method": {"known_error": "We have no test on bands as narrow as its electrons' and holes', whose masses depend strongly on the functional, and whose real carriers often hop as small polarons."}}, "run_times": {"this_property": ["r²SCAN+rVV10 single point with band energies, 4 runs (18 atoms, 18 k-points): from 9 s (bands at 24 k-points) to 2.3 min (bands at 320 k-points) on 16 vCPUs (Intel Xeon), summing to 3.8 min.", "r²SCAN+rVV10 single point with band energies (18 atoms, 18 k-points, bands at 2 k-points): 16 s on 4 vCPUs (Intel Xeon).", "BoltzTraP2, band interpolation and Boltzmann transport (18 atoms, 16 bands, 42 irreducible k-points): 5 s on 4 vCPUs (Intel Xeon).", "Together these used 61 vCPU-minutes."]}}